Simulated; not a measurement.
{"formula": "C12H12BF2N3O", "space_group": "P-1", "property": "relaxed structure and formation energy", "method": {"name": "r²SCAN+rVV10", "program": "dft", "known_error": "On molecular and organic crystals with hydrogen in our tests, none with a Hubbard U, it put 14 formation energies 0.1 eV per atom below their measured enthalpies, and made volumes 5% too small, on average. Its competing phases and elements may have used any of our builds. Put on one zero, their energies agreed within 0.13 meV per atom in nine of ten, but about one magnetic run in fifty ended in another state."}, "notes": ["The hull is built from a list of measured and predicted phases of these elements, in the same method. Most of those were relaxed by a learned potential and then loosely by DFT, which in a few left the potential's cell as it was.", "The formation energy leaves out zero-point energy, which matters with so much hydrogen.", "The cohesive energy is relative to free atoms, and not to free molecules.", "An organic compound can lie far above the hull and still keep, since its bonds change only over high barriers.", "The groups are judged by their atoms' distances, and leave out bonds to metals.", "A label such as C1 counts that element's sites, in the structure's order.", "The formation energy is relative to graphite, H₂ molecules, α-rhombohedral B, O₂ molecules, N₂ molecules and F₂ molecules.", "Our list of phases has no other structure of this formula, so none was compared.", "In a crystal of molecules, the gap in r²SCAN+rVV10 was typically 35 to 45% narrower than by G₀W₀ in our tests."], "structure": {"cell": {"a": 7.268, "b": 8.013, "c": 10.159, "alpha": 94.01, "beta": 107.85, "gamma": 94.56}, "sites": [["C", "2i", 0.0002, 0.3418, 0.17], ["C", "2i", 0.0143, 0.4843, 0.8411], ["C", "2i", 0.1761, 0.2854, 0.2292], ["C", "2i", 0.1842, 0.2152, 0.5754], ["C", "2i", 0.2158, 0.2784, 0.9139], ["C", "2i", 0.3154, 0.5214, 0.6093], ["C", "2i", 0.3273, 0.5738, 0.2693], ["C", "2i", 0.3454, 0.4003, 0.2812], ["C", "2i", 0.3481, 0.3524, 0.6259], ["C", "2i", 0.4118, 0.2255, 0.9762], ["C", "2i", 0.4329, 0.8274, 0.6366], ["C", "2i", 0.4665, 0.6481, 0.6551], ["H", "2i", 0.0434, 0.2634, 0.5569], ["H", "2i", 0.1317, 0.7429, 0.8731], ["H", "2i", 0.1978, 0.1224, 0.6504], ["H", "2i", 0.1868, 0.1522, 0.2362], ["H", "2i", 0.1686, 0.552, 0.5612], ["H", "2i", 0.187, 0.1481, 0.4785], ["H", "2i", 0.2778, 0.8407, 0.6049], ["H", "2i", 0.4035, 0.1243, 0.0412], ["H", "2i", 0.4631, 0.1751, 0.8923], ["H", "2i", 0.5066, 0.912, 0.7301], ["H", "2i", 0.4875, 0.8713, 0.5546], ["H", "2i", 0.5147, 0.332, 0.0329], ["B", "2i", 0.1297, 0.8213, 0.1988], ["O", "2i", 0.0763, 0.1558, 0.8697], ["N", "2i", 0.1471, 0.6274, 0.2084], ["N", "2i", 0.1938, 0.4378, 0.9031], ["N", "2i", 0.4766, 0.694, 0.3146], ["F", "2i", 0.1846, 0.9058, 0.3308], ["F", "2i", 0.2357, 0.8873, 0.1188]], "relaxed_in": "r²SCAN+rVV10", "before_relaxation": {"source": "a measured one from the Crystallography Open Database", "space_group": "P-1", "cell": {"a": 7.298, "b": 8.114, "c": 10.499, "alpha": 93.34, "beta": 107.6, "gamma": 94.49}, "sites": [["C", "2i", 0.0062, 0.3417, 0.1649], ["C", "2i", 0.0103, 0.4854, 0.8418], ["C", "2i", 0.1802, 0.2862, 0.2236], ["C", "2i", 0.1921, 0.2163, 0.5635], ["C", "2i", 0.2147, 0.283, 0.9101], ["C", "2i", 0.3185, 0.5205, 0.6052], ["C", "2i", 0.3268, 0.572, 0.2715], ["C", "2i", 0.3474, 0.4008, 0.2798], ["C", "2i", 0.3533, 0.3529, 0.6188], ["C", "2i", 0.4106, 0.2302, 0.9723], ["C", "2i", 0.4284, 0.8248, 0.642], ["C", "2i", 0.4654, 0.6465, 0.6558], ["H", "2i", 0.0697, 0.2646, 0.5283], ["H", "2i", 0.105, 0.7354, 0.872], ["H", "2i", 0.1842, 0.1463, 0.635], ["H", "2i", 0.1903, 0.1704, 0.2271], ["H", "2i", 0.1917, 0.5469, 0.5605], ["H", "2i", 0.2172, 0.1489, 0.4912], ["H", "2i", 0.2893, 0.8319, 0.6036], ["H", "2i", 0.4031, 0.1455, 0.0339], ["H", "2i", 0.4595, 0.1842, 0.9019], ["H", "2i", 0.4755, 0.8869, 0.7305], ["H", "2i", 0.4961, 0.872, 0.5829], ["H", "2i", 0.4982, 0.3262, 0.022], ["B", "2i", 0.1272, 0.8183, 0.2026], ["O", "2i", 0.0783, 0.1609, 0.8635], ["N", "2i", 0.1468, 0.6256, 0.2105], ["N", "2i", 0.1915, 0.4402, 0.9032], ["N", "2i", 0.4732, 0.693, 0.3205], ["F", "2i", 0.1786, 0.8985, 0.3295], ["F", "2i", 0.233, 0.8852, 0.1263]]}}, "values": {"formation_energy_eV_per_atom": -0.431, "energy_above_hull_meV_per_atom": 168, "cohesive_energy_eV_per_atom": 5.14, "band_gap_eV": 2.72, "gap_is_direct": false, "least_direct_gap_eV": 2.75, "density_g_per_cm3": 1.56, "volume_Å3_per_atom": 9.01, "magnetic_order": "none", "covalent_groups_of_non_metals_per_formula_unit": {"C12H12BF2N3O": 1}, "dimensions_of_bonding": 0, "is_polar": false, "nearest_neighbours_Å": {"C–H": 1.08, "C–O": 1.3, "C–N": 1.31, "C–C": 1.36, "B–F": 1.38}, "neighbours": {"C1, C3 and C6": "1 H at 1.08 Å and 2 C at 1.36 to 1.42 Å (C–C–C 120 to 121°)", "C2 and C7": "2 N at 1.34 to 1.38 Å and 1 C at 1.42 Å", "C4, C10 and C11": "3 H at 1.09 to 1.10 Å and 1 C at 1.48 to 1.49 Å", "C5": "1 O at 1.30 Å, 1 N at 1.31 Å (O–C–N 125°) and 1 C at 1.48 Å", "C8 and C12": "3 C at 1.38 to 1.49 Å", "C9": "1 N at 1.33 Å and 2 C at 1.41 and 1.49 Å", "H1, H2, H3, H4, H5, H6, H7, H8, H9, H10, H11 and H12": "1 C at 1.08 to 1.10 Å", "B": "2 F at 1.38 and 1.39 Å, 1 O at 1.48 Å and 1 N at 1.58 Å", "O": "1 C at 1.30 Å and 1 B at 1.48 Å (C–O–B 124°)", "N1": "2 C at 1.36 and 1.38 Å (121° apart) and 1 B at 1.58 Å", "N2 and N3": "2 C at 1.31 to 1.36 Å (118 to 120° apart)", "F1 and F2": "1 B at 1.38 to 1.39 Å"}, "lowest_mixture_of_other_formulas": [{"formula": "C", "share_of_atoms": 0.371}, {"formula": "NH4F", "space_group": "P-43m", "share_of_atoms": 0.31, "formation_energy_eV_per_atom": -0.962, "structure_is_from": "our own calculations"}, {"formula": "NH4F·NH3", "space_group": "Pca2_1", "share_of_atoms": 0.129, "formation_energy_eV_per_atom": -0.725, "structure_is_from": "the Materials Project"}, {"formula": "NH4B3O5", "space_group": "C2/c", "share_of_atoms": 0.084, "formation_energy_eV_per_atom": -1.793, "structure_is_from": "the Materials Project"}, {"formula": "CH4", "space_group": "I-43m", "share_of_atoms": 0.081, "formation_energy_eV_per_atom": -0.258, "structure_is_from": "the Materials Project"}, {"formula": "BN", "space_group": "P6_3/mmc", "share_of_atoms": 0.026, "formation_energy_eV_per_atom": -1.409, "structure_is_from": "the Materials Project"}], "energy_above_that_mixture_meV_per_atom": 168}, "measured": ["Measured at 113 K: a = 7.298 Å, b = 8.114 Å, c = 10.499 Å, α = 93.34°, β = 107.60° and γ = 94.49° (Du et al., Dalton transactions, 2014; COD 7031750). The relaxed volume is 5.1% smaller. In the measured cell, the relaxed fractional coordinates put every atom but H within 0.16 Å of its measured place, and every H within 0.41 Å. A measured place of H is often rough, above all where it was found with X-rays, which hardly see H and put it too near the atom that it is bonded to."], "notes_on_the_results": {"notes": ["DFT reaches this structure both by itself and after a learned potential has taken the relaxation's first steps. No distortion of lower symmetry was looked for, except any that an order of spins or orbitals brings, so the crystal may be unstable against one.", "Its volume ends 5% smaller than in the measured structure from which it began. The calculation leaves out thermal and zero-point expansion.", "The strongest bonds, judged by their lengths, form separate C₁₂H₁₂BON₃F₂ groups, and the shortest contact between those is H–F at 2.26 Å. Between atoms other than H it is C–F at 3.17 Å.", "The NH₄F in the mixture lies 11 meV per atom below a measured form, which is in space group P6_3mc (COD 2107259).", "No moments survive from a start with parallel spins.", "The band gap is indirect, from the zone-boundary point k = (0.5, 0, 0) to the zone-boundary point k = (0.5, −0.5, 0). The least direct gap lies at the zone-boundary point k = (0.5, −0.5, 0). Here k is in the reciprocal axes of the conventional cell."]}, "run_times": {"relaxation_and_ground_state": ["The learned potential PET-MAD, first guess at the structure, which DFT may not use (62 atoms): 61 s on 4 vCPUs (AMD EPYC).", "r²SCAN+rVV10 single point, 2 runs (62 atoms, 18 k-points, spin-polarised): 14 to 16 s each on 16 vCPUs (AMD EPYC).", "r²SCAN+rVV10 relaxation, 4 runs (62 atoms): from 13 s (24 k-points, 2 steps) to 53 s (12 k-points, 12 steps) on 16 vCPUs, summing to 2.1 min.", "r²SCAN+rVV10 single point with band energies, 2 runs (62 atoms, 24 k-points): 20 s (bands at 46 k-points) and 23 s (bands at 89 k-points) on 16 vCPUs (AMD EPYC).", "Together these used 58 vCPU-minutes."]}}